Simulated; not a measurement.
{"material": "amorphous Ge₂₇As₁₉Te₅₄", "nominal_atomic_percent": {"As": 19.0, "Ge": 27.0, "Te": 54.0}, "how_its_cells_were_made": "A learned potential (a NEP) cooled 6 melts of about 100 atoms (starting temperature 1200 K) at 0.7 K/ps, under 0.3 GPa, and another, PET-MAD, annealed them. VASP, in r²SCAN+rVV10 without spin, then relaxed each glass's atoms and volume at 0 K. The melts were cooled under a load, which was chosen to bring six trial glasses near their measured densities. So fast a quench leaves more disorder than a real glass has, and the composition may really crystallise or unmix.", "cell": "Number 1 of 6. One cell's values scatter about the glass's.", "atoms_in_the_cell": {"As": 18, "Ge": 26, "Te": 52}, "structure": {"method": "A learned potential's quench, last relaxed in r²SCAN+rVV10 by our DFT code.", "cubic_cell_side_angstrom": 14.54, "positions_angstrom": {"As": [[8.69, 6.2, 14.47], [14.39, 1.37, 6.59], [3.85, 4.97, 1.12], [10.49, 8.53, 1.71], [8.96, 8.52, 5.3], [6.03, 5.17, 2.32], [7.82, 3.94, 13.97], [13.23, 13.94, 7.69], [2.8, 11.56, 2.61], [6.15, 4.83, 12.41], [0.04, 4.63, 8.77], [5.36, 2.42, 4.39], [1.65, 1.91, 8.17], [13.04, 3.37, 7.26], [6.49, 10.02, 7.88], [1.15, 5.76, 6.79], [4.87, 6.37, 13.81], [6.61, 7.1, 0.9]], "Ge": [[1.06, 10.85, 4.33], [11.57, 0.46, 9.19], [13.04, 6.51, 9.25], [9.26, 7.26, 9.24], [2.23, 0.95, 0.1], [13.06, 1.48, 1.94], [8.71, 10.48, 6.86], [1.41, 11.64, 8.32], [2.57, 3.77, 6.8], [1.45, 6.58, 2.95], [9.49, 0.3, 1.16], [14.42, 3.41, 13.04], [14.32, 13.86, 2.23], [3.44, 0.3, 7.55], [10.11, 3.58, 8.03], [8.74, 7.51, 11.84], [9.76, 11.44, 10.62], [6.05, 4.37, 5.74], [12.31, 8.5, 12.79], [8.51, 0.4, 11.08], [4.16, 3.1, 12.3], [5.62, 10.82, 12.05], [2.05, 11.59, 0.3], [8.22, 12.01, 3.44], [14.49, 8.52, 9.48], [6.08, 12.97, 0.45]], "Te": [[11.51, 1.38, 14.39], [8.26, 4.6, 9.76], [9.54, 3.35, 12.01], [4.25, 13.91, 9.87], [14.32, 8.57, 3.72], [8.65, 4.43, 5.82], [12.44, 2.61, 10.29], [4.52, 2.49, 0.43], [2.01, 9.15, 13.93], [11.97, 6.18, 11.6], [2.85, 3.04, 4.31], [2.55, 8.02, 9.45], [3.09, 10.7, 10.08], [5.72, 1.58, 10.77], [2.34, 14.15, 2.87], [5.25, 10.61, 5.6], [9.08, 1.91, 3.23], [9.93, 9.83, 12.74], [4.78, 4.43, 7.99], [0.47, 3.14, 1.32], [7.54, 0.38, 13.93], [14.37, 12.86, 14.33], [1.64, 1.68, 12.01], [13.11, 8.8, 0.92], [13.91, 10.1, 11.47], [10.94, 9.73, 4.0], [10.73, 10.24, 8.53], [11.68, 1.75, 4.16], [14.36, 9.89, 7.27], [3.14, 5.27, 10.95], [11.17, 6.59, 7.43], [3.81, 13.32, 13.65], [3.27, 8.28, 1.71], [9.04, 12.82, 5.77], [10.14, 12.39, 1.7], [0.28, 13.54, 9.7], [11.18, 13.52, 11.39], [9.2, 0.9, 8.21], [5.27, 6.52, 4.43], [13.43, 12.4, 4.13], [7.34, 12.34, 10.36], [2.56, 12.7, 6.26], [7.1, 9.53, 3.68], [6.68, 10.55, 14.49], [5.74, 0.72, 6.35], [6.13, 13.54, 2.97], [6.26, 8.36, 11.34], [1.35, 5.73, 13.06], [7.08, 7.45, 7.62], [9.99, 6.03, 2.27], [14.0, 4.73, 5.09], [13.98, 5.95, 1.14]]}}, "density": {"method": "The volume that VASP's r²SCAN+rVV10 gave after the learned potential's quench.", "known_error": "It was about 4% under the measured density in 32 chalcogenide glasses and films.", "g_per_cm3": 5.33}, "thermal_conductivity": {"method": "Calculated by the harmonic theory of Allen and Feldman, in r²SCAN+rVV10 without spin, by our plane-wave PAW DFT code. That relaxed the cell's atoms again at its volume, to 0.003 eV/Å, and found its force constants by perturbation theory, at 300 eV and Γ. They were interpolated to 4×4×4 wavevectors, with the long-ranged forces of the Born charges. A mode's diffusivity sums its couplings to the others by the heat flux, and we gave that sum's delta function a Gaussian's standard deviation of 0.33 meV, which is four spacings of the lower half of the modes. The modes have Bose–Einstein statistics, and the structure is frozen at every temperature. Anharmonicity, the long free paths of sound waves, any electrons' heat and a film's interfaces are left out.", "known_error": "It usually reads low, and it failed its check on changes. For about 35 chalcogenide glasses and films at room temperature, it gave a median of about 0.75 of the measured value, and 0.6 to 1.15 for eight in ten. Most bulk selenides read about 0.7, as did Ge₂Sb₂Te₅, the best-measured film, while one laboratory's films and two Te-rich glasses mostly read high. It followed the changes among bulk Ge–Ga–Se glasses, but among like tellurides it did worse than assuming none. Other temperatures are unchecked, and many such glasses soften or crystallise below 600 K.", "at_300_k_w_per_m_k": 0.144, "along_x_y_and_z_at_300_k_w_per_m_k": [0.141, 0.164, 0.126], "by_temperature_w_per_m_k": {"100 K": 0.134, "150 K": 0.14, "200 K": 0.142, "250 K": 0.143, "300 K": 0.144, "400 K": 0.144, "500 K": 0.145, "600 K": 0.145}}, "dielectric_response": {"method": "Perturbation theory in r²SCAN+rVV10 by our DFT code, on one shifted k-point, with the ions' part from the harmonic modes at Γ. One soft mode can dominate that part in a cell.", "known_error": "These weren't checked against measurements, and defect levels in a quenched cell's gap can inflate them. In 99 chalcogenide cells the electronic constant was a median 6% above that of a method in VASP, and the static one 9%. In this cell, the program warned that the k-points may be too few for this response.", "electronic_dielectric_constant": 18.2, "static_dielectric_constant": 31.8, "mean_born_charges_e": {"As": 0.3, "Ge": 2.14, "Te": -1.18}}, "run_times": ["r²SCAN+rVV10 relaxation, perturbation theory with a field and Allen–Feldman sums in our DFT code (96 atoms): 1,043 s on 16 vCPUs (AMD EPYC)."]}